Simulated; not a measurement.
{"series": "Knocking F, kicked with any ligands of its own, off Si(111), with one H on each top Si atom, along the normal, after a modification (3 in the cell, or 2.6 per nm²)", "what_changes": "the modifier, and with it the site", "about": "These values are gathered from the members' own records, and the series may have further members that aren't given here. A pair of members is compared in the methods that have both. The methods disagree on it if two put it in opposite orders, each by more than any stated margin, and it's otherwise too close to tell if one is within that margin. Signs are counted likewise. A percentage is null where the mean size is within the margin. Agreement between methods doesn't show that they're right.", "quantities": [{"quantity": "the least kick that takes it off, in eV", "methods_and_checks": ["Molecular dynamics in r²SCAN in VASP, on few k-points, with each threshold found to within 3%. Where surfaces are compared, each has one site, chosen for its few bonds to the host, and beside a foreign atom if any is. It needn't be the easiest site. A group's atoms all get the same velocity, and the threshold for a recoil of just one of them could be quite different. A sample was searched again in other functionals. Three thresholds in r²SCAN were checked against electron-beam damage. A threshold's largest part is the energy to free an atom, which was checked by 24 elements' cohesive energies, without zero-point or spin–orbit terms. In r²SCAN those are a mean of 0.36 eV (6%) off, and the differences between elements 0.51 eV (25%), of which 94% have the right sign. The three thresholds meet the marks that were set beforehand, but those differences miss theirs, of 20%, so a comparison between elemental solids is rough."], "members": [{"member": "H replaced by F: F from atom 41, with 1 bond to Si", "r²SCAN": 6.53}, {"member": "added HF: F from atom 57, with 1 bond to Si", "note": "F₃Si leaves. Its own record lists doubts.", "r²SCAN": 4.79}]}, {"quantity": "the frozen removal energy, in eV", "methods_and_checks": ["In VASP, on few k-points. The energy to take the kicked atoms far away with every atom frozen, theirs and the slab's, as single points on the r²SCAN structure. The slab and the free atoms are each neutral, and each the lowest that a few starting spins led to. The other methods start from r²SCAN's electronic states, and only rVV10 has long-range dispersion. Nothing relaxes, so it's more than a desorption energy. It can't be measured."], "members": [{"member": "H replaced by F: F from atom 41, with 1 bond to Si", "r²SCAN": 5.81, "r²SCAN+rVV10": 5.85, "PBEsol": 6.17, "RPBE": 5.58, "HSE06": 5.69}, {"member": "added HF: F from atom 57, with 1 bond to Si", "note": "Its own record lists doubts.", "r²SCAN": 6.76, "r²SCAN+rVV10": 6.8, "PBEsol": 7.07, "RPBE": 6.44, "HSE06": 6.62}], "agreement": {"margin": 0.1, "all methods": {"on_each_member's_sign": {"agree": 2, "disagree": 0}, "on_each_pair's_order": {"agree": 1, "disagree": 0}}, "r²SCAN+rVV10 against r²SCAN": {"on_each_member's_sign": {"agree": 2, "disagree": 0}, "on_each_pair's_order": {"agree": 1, "disagree": 0}, "mean_difference": 0.04, "mean_absolute_difference_as_percent_of_the_mean_size": 0.6, "mean_absolute_difference_in_changes_between_members_as_percent_of_their_mean_size": 0.0}, "PBEsol against r²SCAN": {"on_each_member's_sign": {"agree": 2, "disagree": 0}, "on_each_pair's_order": {"agree": 1, "disagree": 0}, "mean_difference": 0.335, "mean_absolute_difference_as_percent_of_the_mean_size": 5.3, "mean_absolute_difference_in_changes_between_members_as_percent_of_their_mean_size": 5.3}, "RPBE against r²SCAN": {"on_each_member's_sign": {"agree": 2, "disagree": 0}, "on_each_pair's_order": {"agree": 1, "disagree": 0}, "mean_difference": -0.275, "mean_absolute_difference_as_percent_of_the_mean_size": 4.4, "mean_absolute_difference_in_changes_between_members_as_percent_of_their_mean_size": 9.5}, "HSE06 against r²SCAN": {"on_each_member's_sign": {"agree": 2, "disagree": 0}, "on_each_pair's_order": {"agree": 1, "disagree": 0}, "mean_difference": -0.13, "mean_absolute_difference_as_percent_of_the_mean_size": 2.1, "mean_absolute_difference_in_changes_between_members_as_percent_of_their_mean_size": 2.1}}}]}